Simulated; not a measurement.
{"formula": "RbSn(SO4)2", "space_group": "P-3", "property": "effective masses", "method": {"name": "r²SCAN without spin–orbit coupling or phonons, as the bare bands' conductivity masses, averaged over each edge's carriers at 300 K", "program": "The DFT code and BoltzTraP2 26.3.1", "known_error": "We have no test on magnets or on bands as narrow as its holes', whose masses depend strongly on the functional, and whose real carriers often hop as small polarons."}, "notes": ["A carrier's mass is the harmonic mean over directions.", "The distance to the next band is the least at one k-point, among the states within 0.1 eV of the edge.", "A density-of-states mass is that of one band with both spins which would hold as many carriers.", "The moments are held in their order, which a real crystal may have lost at 300 K. Another order, even of nearly the same energy, can halve or double a heavy mass.", "Coordinates of k are in the reciprocal axes of the conventional cell.", "The remaining notes are on the crystal's structure and ground state.", "r²SCAN can choose the wrong magnetic order, or give one to a crystal that really has none."], "caution": "Some of these results are doubtful; see the notes after them.", "values": {"electron_mass_mₑ": 1.9, "electron_masses_by_direction_mₑ": {"in the ab plane": 1.7, "along c": 2.5}, "electron_density_of_states_mass_mₑ": 1.0, "effective_density_of_conduction_states_at_300_K_per_cm3": 2.6e+19, "conduction_bottom_at": "Γ", "distance_to_the_next_conduction_band_of_its_spin_eV": 3.96, "distance_to_the_conduction_bottom_of_the_other_spin_eV": 3.76, "hole_mass_mₑ": 24, "hole_masses_by_direction_mₑ": {"in the ab plane": 19, "along c": 44}, "hole_density_of_states_mass_mₑ": 19, "effective_density_of_valence_states_at_300_K_per_cm3": 2.1e+21, "valence_top_at": "near k = (0.42, −0.29, 0.16)", "distance_to_the_next_valence_band_of_its_spin_eV": 2.55, "distance_to_the_valence_top_of_the_other_spin_eV": 2.52}, "structure": {"cell": {"a": 4.993, "c": 8.584}, "sites": [["Rb", "1a", 0, 0, 0], ["Sn", "1b", 0, 0, 0.5], ["S", "2d", "1/3", "2/3", 0.2789], ["O", "2d", "1/3", "2/3", 0.1099], ["O", "6g", 0.0605, 0.3775, 0.3388]], "relaxed_in": "r²SCAN", "starting_structure": "a calculated one from the Alexandria database"}, "ground_state": {"method": "r²SCAN", "program": "dft", "energy_above_hull_meV_per_atom": 67, "magnetic_order": "ferromagnetic", "kind_of_order_is_decided_in_this_method": false}, "notes_on_the_results": {"notes": ["The gap of these bands, 0.46 eV, is well under HSE06's, 1.21, so their edges may be other states than the real ones, or have other shapes.", "The remaining notes are on the crystal's structure and ground state.", "The magnetic order is undecided, since the lowest states are too close to rank with confidence.", "The gap depends on the order: in r²SCAN and on the same k-points, another state, with opposed spins and no net moment, has a gap that is 0.07 eV wider.", "In r²SCAN, a gap as narrow as this crystal's is often half the real one, or less.", "By the formula's charges, its Sn has a partly filled s shell, so in the real crystal those ions may split into two valences, and have no moments. In our tests the lowest forms of BaBiO₃, SrBiO₃ and BiO₂ had two Bi sites and no moments."]}, "run_times": {"this_property": ["r²SCAN single point with band energies, 5 runs (12 atoms, 288 k-points, spin-polarised): from 6 s (bands at 1 k-point) to 39 s (bands at 320 k-points) on 16 vCPUs, summing to 1.7 min.", "BoltzTraP2, band interpolation and Boltzmann transport (12 atoms, 2 bands, 247 irreducible k-points): 3 s on 4 vCPUs (Intel Xeon).", "Together these used 27 vCPU-minutes."]}}